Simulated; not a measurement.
{"formula": "Na2AgSbCl8", "space_group": "P2/m", "property": "refractive index and optical absorption", "method": {"name": "r²SCAN+rVV10 by independent particles, moved to HSE06's gap, without excitons, local fields, phonons or spin–orbit coupling", "program": "dft", "known_error": "In our tests on 54 crystals with direct gaps over 1.2 eV, it missed the refractive index measured below the gap by 3% on average, while Abbe numbers were about a quarter too high, and absorption near the edge was often only half the measured."}, "notes": ["The onsets share the error of HSE06's gap. In our tests on 80 compounds of Cu or Ag, HSE06 missed the measured gap by 0.35 eV on average, and was usually too narrow.", "Coordinates of k are in the reciprocal axes of the conventional cell.", "The remaining notes are on the crystal's structure and ground state.", "r²SCAN+rVV10 puts Cu's and Ag's filled d levels too high, so such a compound's gap is typically 1 to 2 eV too narrow, and can close."], "caution": "Some of these results are doubtful; see the notes after them.", "structure": {"cell": {"a": 5.917, "b": 8.562, "c": 6.244, "beta": 94.07}, "sites": [["Na", "2i", 0, 0.2322, 0], ["Ag", "1g", 0.5, 0, 0.5], ["Sb", "1h", 0.5, 0.5, 0.5], ["Cl", "2m", 0.2221, 0, 0.1998], ["Cl", "2n", 0.2545, 0.5, 0.172], ["Cl", "4o", 0.2757, 0.2989, 0.6441]], "relaxed_in": "r²SCAN+rVV10", "starting_structure": "a calculated one from the Alexandria database"}, "values": {"refractive_index_at_long_wavelengths": 1.89, "electronic_permittivity": 3.58, "refractive_index_at_589_nm": 1.85, "refractive_index_at_589_nm_by_polarisation": {"along b": 1.79, "at 40° from a": 1.84, "at 36° from c": 1.91}, "birefringence_at_long_wavelengths": 0.242, "birefringence_at_589_nm": 0.129, "abbe_number": null, "onset_of_direct_absorption_at_1_per_μm_eV": 1.3, "onset_above_band_gap_eV": 0.39, "onset_of_direct_absorption_at_10_per_μm_eV": 1.34, "direct_absorption_at_589_nm_per_μm": 3.0, "efficiency_of_an_ideal_solar_cell_0.5_μm_thick_by_direct_absorption_percent": 15.8}, "ground_state": {"method": "r²SCAN+rVV10", "program": "dft", "energy_above_hull_meV_per_atom": 81, "magnetic_order": "none"}, "notes_on_the_results": {"notes": ["Every transition is moved up by 0.86 eV, which makes the least direct gap 1.30 eV, as in HSE06. The band gap in HSE06 is 0.91 eV, and without phonons nothing is absorbed between the two.", "The transition across r²SCAN+rVV10's least direct gap, at a point near k = (0.04, 0.5, −0.37), is weak: its Kane energy 2|p|²/m is 0.02 eV, as a mean over polarisations. No transition at that point up to 3.0 eV higher has a mean Kane energy of 1 eV. But absorption is strong just above that gap, so the transition across the least direct gap doesn't describe the edge.", "Some polarisation reaches 1 per μm at 1.30 eV, and at 1.48 eV all of them do, a spread of 0.18 eV. The first polarisation lies along b and the last at 9° from c, 90° apart.", "Up to 8 eV, the mean ε₂, smoothed by 0.1 eV, has 6 peaks, of which the lowest in energy and the most prominent are 2.1 at 1.4 eV, 0.56 at 2.2 eV, 1.1 at 3.1 eV and 5.4 at 7.3 eV.", "Light of 589 nm lies above the direct gap, so the index there is the real part of a complex one, which we haven't tested and which can change fast with the wavelength. The mean index doesn't rise from 656 nm to 486, where it is 1.90 and 1.79, so it has no Abbe number.", "Sunlight (AM1.5G) offers 52.1 mA/cm² above the band gap of 0.91 eV, of which a film 500 nm thick on a mirror, with no reflection at its front, absorbs 28.2 by direct transitions. With only the radiative loss of a perfect absorber with that gap, a film's efficiency would be 15.8%. With so indirect a gap a real film also absorbs with a phonon's help, as silicon does, and could be far more efficient. That is as uncertain as the absorption near the edge.", "The shift exceeds the gap that it corrects, so the strength of the absorption near the edge is uncertain. If p, d or f levels of Sb form a band edge, spin–orbit coupling mixes them, which can brighten a weak or forbidden transition, though not one that parity forbids, and can shrink the spread between polarisations."]}, "run_times": {"this_property": ["HSE06 single point with band energies (12 atoms, 60 k-points, bands at 7 k-points): 47 s on 16 vCPUs (Intel Xeon).", "HSE06 single point (12 atoms, 60 k-points): 22 s on 16 vCPUs (Intel Xeon).", "r²SCAN+rVV10 single point with independent-particle optics (12 atoms, 96 k-points, 24-point k-mesh for the optics, 112 bands, k·p interpolation between the k-points): 89 s on 4 vCPUs (Intel Xeon).", "r²SCAN+rVV10 single point with independent-particle optics (12 atoms, 96 k-points, 1 k-point for the optics, 16 empty bands): 14 s on 16 vCPUs (Intel Xeon).", "Together these used 28 vCPU-minutes."]}}